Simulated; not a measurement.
{"formula": "Hg3Se2Br2", "space_group": "C2/m", "property": "relaxed structure and ground state", "method": {"name": "RPBE", "program": "dft", "in_general": "The crystal is relaxed with density functional theory in a plane-wave PAW code, using RPBE, a GGA functional, with spin. DFT starts from a learned potential's guess (PET-MAD or PET-OMat) where that lies near the starting structure, and from the starting structure too where the guess goes far. A few collinear magnetic orders are tried wherever a moment survives, and the relaxation keeps the starting symmetry unless such an order lowers it. All this is at 0 K, for perfectly ordered crystals, without zero-point energy, spin–orbit coupling, a Hubbard U or long-range dispersion forces."}, "structure": {"cell": {"a": 20.8, "b": 10.412, "c": 10.274, "beta": 88.18}, "sites": [["Hg", "4e", 0.25, 0.25, 0], ["Hg", "4g", 0, 0.1907, 0], ["Hg", "4i", 0.2274, 0, 0.3281], ["Hg", "4i", 0.4857, 0, 0.794], ["Hg", "8j", 0.1274, 0.2737, 0.7316], ["Se", "8j", -0.0047, 0.2575, 0.2471], ["Se", "8j", 0.2505, 0.2448, 0.2462], ["Br", "4i", 0.1332, 0, 0.5075], ["Br", "4i", 0.1041, 0, 1.0037], ["Br", "4i", 0.356, 0, 0.4578], ["Br", "4i", 0.3809, 0, -0.0176]], "relaxed_in": "RPBE", "starting_structure": "a measured one from the Crystallography Open Database", "before_relaxation": {"space_group": "C2/m", "cell": {"a": 17.529, "b": 9.408, "c": 9.775, "beta": 90.49}, "sites": [["Hg", "4e", 0.25, 0.25, 0], ["Hg", "4g", 0, 0.2354, 0], ["Hg", "4i", 0.227, 0, 0.2855], ["Hg", "4i", 0.4751, 0, 0.7295], ["Hg", "8j", 0.124, 0.2236, 0.7012], ["Se", "8j", 0.0182, 0.2355, 0.2549], ["Se", "8j", 0.2347, 0.264, 0.254], ["Br", "4i", 0.1176, 0, 0.51], ["Br", "4i", 0.1259, 0, 0.9776], ["Br", "4i", 0.3757, 0, 0.4783], ["Br", "4i", 0.3769, 0, 0.025]]}}, "values": {"volume_Å3_per_atom": 39.71, "density_g_per_cm3": 5.49, "formation_energy_eV_per_atom": -0.265, "band_gap_eV": 1.79, "least_direct_gap_eV": 1.86, "magnetic_order": "none"}, "measured": ["The calculation began from the structure of COD 1532891 (Journal of Alloys and Compounds 365, 121, 2004)."], "notes_on_the_results": {"notes": ["Relaxed Hg₃Se₂Br₂: space group C2/m, 28 atoms in the primitive cell, 39.71 Å³ per atom, 5.49 g/cm³", "Neighbours: Hg1 has 2 Se at 2.53 Å (180° apart). Hg2 has 2 Se at 2.63 Å (149° apart) and 2 Br at 2.94 Å [HgSe₂Br₂, with angles of 95, 100, 101 and 149°]. Hg3 has 2 Br at 2.65 and 3.03 Å and 2 Se at 2.72 Å [HgBr₂Se₂, with angles of 89, 110 and 139°]. Hg4 and Hg5 have 2 Se at 2.56 to 2.59 Å (155 to 167° apart) and 1 Br at 2.87 to 3.07 Å [HgSe₂Br, flat, with angles of 91 to 167°; more Br from 3.66 Å]. Se1 and Se2 have 3 Hg at 2.53 to 2.72 Å. Br1 and Br4 have 1 Hg at 2.65 to 2.87 Å. Br2 has 2 Hg at 2.94 Å (85° apart). Br3 has 3 Hg (1 at 3.03 and 2 at 3.07 Å). The shortest Hg–Hg distance is 3.81 Å.", "The strongest bonds, judged by their lengths, form layers, and the shortest contact between those is Hg–Br at 3.66 Å.", "DFT ends in this structure from a learned potential's guess, which lay near the starting structure.", "Formation energy: −0.265 eV per atom, from fcc Hg (space group Fm-3m, not its usual form), trigonal Se (space group P3_121) and solid Br₂ (space group Cmce).", "Magnetism: no moments survive from a start with parallel spins.", "Band gap (RPBE): 1.79 eV, indirect, from the zone-boundary point k = (0, 0, 0.5) to Γ. The least direct gap is 1.86 eV, at Γ. Here k is in the reciprocal axes of the conventional cell."]}, "run_times": {"this_calculation": ["RPBE single point (28 atoms, 18 k-points, spin-polarised): 13 s on 16 vCPUs (AMD EPYC).", "RPBE relaxation, 3 runs (28 atoms): from 11 s (15 k-points, 2 steps) to 1.9 min (18 k-points, 17 steps) on 16 vCPUs (AMD EPYC), summing to 2.3 min.", "RPBE single point with band energies, 2 runs (28 atoms, 15 k-points): 21 s (bands at 35 k-points) and 26 s (bands at 34 k-points) on 16 vCPUs (AMD EPYC).", "Together these used 53 vCPU-minutes."]}}